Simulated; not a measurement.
{"formula": "BaNi2P4", "space_group": "Immm", "property": "orbital make-up of the electronic states", "method": {"name": "r²SCAN, with Löwdin's projections of the states", "program": "our DFT code", "known_error": "In our tests on 61 crystals, our DFT code and VASP agreed within 0.05 eV on a centre and 1 point on a share nine times in ten, but another choice of orbitals often changes a share by 10 to 60% of itself, and typically moves a centre by 0.1 eV, or by 0.3 for an early metal's d and 0.7 for a metal's p."}, "notes": ["Our DFT code projects the states on free atoms' orbitals, made orthogonal by Löwdin's method, and our own script averages over energy, so counts and shares are approximate.", "A shell's centre is the mean energy of the middle 80% of its filled states, over all its element's atoms, and its marks are the means around their 10% and 90% points. Its count includes its share of the bonds, so a formally empty shell has one too.", "Energies are from the Fermi level, and states are counted down to −12 eV, or −17 for Ba 5p and P 3p. A shell may have gaps between its marks, so its centre is a mean and needn't be a level. Weight in a distant band can pull a mark far out, and the centre too.", "Densities of states are of both spins, and are converged to about 5%, except beside narrow peaks and in dips. Those at the Fermi level are averaged over about 0.1 eV, so beside a steep edge they take in its tail.", "The rest of the states lies in shells that aren't named, such as most elements' outer s, or in no orbital, as between the atoms. Most metals' empty p shells aren't projected on, so their neighbours' counts and shares take in part of that weight.", "The empty d shell of Ba is projected on for the shares, and not for the counts.", "The d shell of Ba is wide enough to take in part of the neighbours' states, so its weight at the Fermi level can be too high.", "These states are calculated without spin–orbit coupling, which would split Ba 5p."], "values": {"filled_shells": {"Ba 5p": {"electrons_per_atom": 6.0, "centre_eV": -13.41, "lower_mark_eV": -14.1, "upper_mark_eV": -11.9}, "Ni 3d": {"electrons_per_atom": 8.9, "centre_eV": -2.41, "lower_mark_eV": -4.3, "upper_mark_eV": -0.9}, "P 3p": {"electrons_per_atom": 3.7, "centre_eV": -4.55, "lower_mark_eV": -9.3, "upper_mark_eV": -1.2}}, "states_at_the_fermi_level_per_eV_per_atom": 0.27, "mean_states_per_eV_per_atom_in_ranges_from_the_fermi_level": {"−1.5 to 0 eV": 0.6, "−0.3 to 0 eV": 0.39, "0 to 0.3 eV": 0.25, "0 to 1.5 eV": 0.3}, "shares_at_the_fermi_level_percent": {"P 3p": 42, "Ni 3d": 39, "Ba 5d": 7, "the rest": 12}, "states_at_the_fermi_level_per_eV_per_atom_of_its_element": {"Ba 5d": 0.13, "Ni 3d": 0.37, "P 3p": 0.2}}, "structure": {"cell": {"a": 5.805, "b": 6.389, "c": 6.623}, "sites": [["Ba", "2a", 0, 0, 0], ["Ni", "4f", 0.2301, 0.5, 0], ["P", "4h", 0, 0.2495, 0.5], ["P", "4j", 0.5, 0, 0.239]], "relaxed_in": "r²SCAN", "starting_structure": "a calculated one from the Materials Project"}, "ground_state": {"method": "r²SCAN", "program": "our DFT code", "energy_above_hull_meV_per_atom": 0, "magnetic_order": "none"}, "notes_on_the_results": {"notes": ["Within 1.5 eV of the Fermi level the density of states, per eV and atom and averaged over about 0.1 eV, is highest (0.89) at −1.20 eV. Within 1.5 eV of the Fermi level it is lowest (0.15) at +0.95 eV."]}, "run_times": {"this_property": ["Our DFT code, r²SCAN single point with density of states, 2 runs (7 atoms, 8×8×8 k-mesh, 15×15×15 k-mesh for the density of states): 14 to 17 s each on 16 vCPUs (AMD EPYC).", "Of these, the runs added for the analysis of the shells (methods run: r²SCAN) used 4.5 vCPU-minutes.", "Of these, the runs added for the analysis of the Fermi level (methods run: r²SCAN) used 3.7 vCPU-minutes.", "A calculation may also rest on runs that weren't added for it."]}}